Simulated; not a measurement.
{"formula": "C13H20O4", "space_group": "C2", "property": "relaxed structure and formation energy", "method": {"name": "r²SCAN+rVV10", "program": "dft", "known_error": "On molecular and organic crystals with hydrogen in our tests, none with a Hubbard U, it put 14 formation energies 0.1 eV per atom below their measured enthalpies, and made volumes 5% too small, on average. Its competing phases and elements may have used any of our builds. Put on one zero, their energies agreed within 0.13 meV per atom in nine of ten, but about one magnetic run in fifty ended in another state."}, "notes": ["A learned potential took the relaxation's first steps, and DFT finished it. No distortion of lower symmetry was looked for, except any that an order of spins or orbitals brings, so the crystal may be unstable against one.", "The hull is built from a list of measured and predicted phases of these elements, in the same method. Most of those were relaxed by a learned potential and then loosely by DFT, which in a few left the potential's cell as it was.", "The formation energy leaves out zero-point energy, which matters with so much hydrogen.", "The cohesive energy is relative to free atoms, and not to free molecules.", "An organic compound can lie far above the hull and still keep, since its bonds change only over high barriers.", "The groups are judged by their atoms' distances, and leave out bonds to metals.", "A label such as C1 counts that element's sites, in the structure's order.", "The formation energy is relative to graphite, H₂ molecules and O₂ molecules.", "Our list of phases has no other structure of this formula, so none was compared.", "In a crystal of molecules, the gap in r²SCAN+rVV10 was typically 35 to 45% narrower than by G₀W₀ in our tests."], "structure": {"cell": {"a": 9.904, "b": 8.168, "c": 15.777, "beta": 103.79}, "sites": [["C", "4c", 0.0826, 0, 0.1429], ["C", "4c", 0.1155, 0.5659, 0.8742], ["C", "4c", 0.1809, 0.9061, 0.0997], ["C", "4c", 0.1882, 0.444, 0.0214], ["C", "4c", 0.1957, 0.3578, 0.3351], ["C", "4c", 0.2015, 0.3612, 0.4964], ["C", "4c", 0.2019, 0.3635, 0.6571], ["C", "4c", 0.2106, 0.855, 0.4103], ["C", "4c", 0.213, 0.8363, 0.2511], ["C", "4c", 0.2135, 0.861, 0.5723], ["C", "4c", 0.2115, 0.3397, 0.8221], ["C", "4c", 0.2218, 0.8604, 0.7347], ["C", "4c", 0.2391, 0.5206, 0.9464], ["H", "4c", 0.1213, 0.2685, 0.6437], ["H", "4c", 0.1325, 0.5343, 0.051], ["H", "4c", 0.1222, 0.8121, 0.0575], ["H", "4c", 0.1171, 0.3425, 0.9986], ["H", "4c", 0.1237, 0.4618, 0.3259], ["H", "4c", 0.1301, 0.248, 0.3266], ["H", "4c", 0.1301, 0.2563, 0.4852], ["H", "4c", 0.1354, 0.9558, 0.3992], ["H", "4c", 0.1352, 0.4707, 0.4878], ["H", "4c", 0.1433, 0.7548, 0.5621], ["H", "4c", 0.1459, 0.9694, 0.5636], ["H", "4c", 0.1491, 0.7417, 0.4008], ["H", "4c", 0.1478, 0.4811, 0.6531], ["H", "4c", 0.1498, 0.757, 0.7275], ["H", "4c", 0.1562, 0.7205, 0.2463], ["H", "4c", 0.159, 0.9716, 0.7313], ["H", "4c", 0.1631, 0.2235, 0.8314], ["H", "4c", 0.1998, 0.129, 0.0301], ["H", "4c", 0.209, 0.3541, 0.2001], ["H", "4c", 0.2226, 0.9003, 0.9292], ["O", "4c", 0.0041, 0.0988, 0.891], ["O", "4c", 0.0327, 0.6743, 0.8744], ["O", "4c", 0.1024, 0.4635, 0.8056], ["O", "4c", 0.1078, 0.9645, 0.2283]], "relaxed_in": "r²SCAN+rVV10", "before_relaxation": {"source": "a measured one from the Crystallography Open Database", "space_group": "C2", "cell": {"a": 9.981, "b": 8.448, "c": 15.97, "beta": 103.21}, "sites": [["C", "4c", 0.0815, 0, 0.1468], ["C", "4c", 0.1173, 0.565, 0.8721], ["C", "4c", 0.1799, 0.9086, 0.1042], ["C", "4c", 0.19, 0.4424, 0.0164], ["C", "4c", 0.1985, 0.3655, 0.3366], ["C", "4c", 0.204, 0.3669, 0.4961], ["C", "4c", 0.2048, 0.3684, 0.6556], ["C", "4c", 0.2085, 0.8598, 0.4117], ["C", "4c", 0.2107, 0.8418, 0.254], ["C", "4c", 0.2122, 0.8663, 0.5723], ["C", "4c", 0.2127, 0.346, 0.8187], ["C", "4c", 0.2211, 0.8692, 0.7324], ["C", "4c", 0.2402, 0.5193, 0.9427], ["H", "4c", 0.1312, 0.2875, 0.6423], ["H", "4c", 0.1324, 0.5176, 0.0391], ["H", "4c", 0.1326, 0.8215, 0.0663], ["H", "4c", 0.136, 0.3477, 0.9953], ["H", "4c", 0.1365, 0.4584, 0.3294], ["H", "4c", 0.1403, 0.2693, 0.3289], ["H", "4c", 0.1407, 0.2751, 0.4865], ["H", "4c", 0.1422, 0.9488, 0.4026], ["H", "4c", 0.1471, 0.4641, 0.4895], ["H", "4c", 0.1521, 0.7717, 0.5642], ["H", "4c", 0.1523, 0.9611, 0.5647], ["H", "4c", 0.1551, 0.7599, 0.4039], ["H", "4c", 0.1603, 0.4736, 0.6525], ["H", "4c", 0.1615, 0.7758, 0.7271], ["H", "4c", 0.1627, 0.7376, 0.2522], ["H", "4c", 0.1645, 0.9652, 0.7262], ["H", "4c", 0.1763, 0.2398, 0.8301], ["H", "4c", 0.2034, 0.1151, 0.0362], ["H", "4c", 0.2151, 0.369, 0.2109], ["H", "4c", 0.2307, 0.9125, 0.9378], ["O", "4c", 0.005, 0.095, 0.8865], ["O", "4c", 0.0348, 0.6687, 0.8729], ["O", "4c", 0.1063, 0.4674, 0.8028], ["O", "4c", 0.1068, 0.9665, 0.2317]]}}, "values": {"formation_energy_eV_per_atom": -0.331, "energy_above_hull_meV_per_atom": 120, "cohesive_energy_eV_per_atom": 4.61, "band_gap_eV": 5.25, "gap_is_direct": false, "least_direct_gap_eV": 5.28, "density_g_per_cm3": 1.29, "volume_Å3_per_atom": 8.38, "magnetic_order": "none", "covalent_groups_of_non_metals_per_formula_unit": {"C13H20O4": 1}, "dimensions_of_bonding": 0, "is_polar": true, "nearest_neighbours_Å": {"C–H": 1.09, "C–O": 1.21}, "neighbours": {"C1 and C2": "2 O at 1.21 to 1.35 Å (121 to 122° apart) and 1 C at 1.51 to 1.52 Å", "C3 and C13": "1 H at 1.09 Å and 3 C at 1.51 to 1.53 Å", "C4 and C12": "3 H at 1.09 Å and 1 C at 1.52 to 1.53 Å", "C5, C6, C7, C8 and C10": "2 H at 1.09 to 1.10 Å (106 to 107° apart) and 2 C at 1.51 to 1.53 Å (C–C–C 113 to 114°)", "C9 and C11": "1 H at 1.09 Å, 1 O at 1.46 Å and 2 C at 1.51 to 1.52 Å", "H1, H2, H3, H4, H5, H6, H7, H8, H9, H10, H11, H12, H13, H14, H15, H16, H17, H18, H19 and H20": "1 C at 1.09 to 1.10 Å", "O1 and O2": "1 C at 1.21 Å", "O3 and O4": "2 C at 1.34 to 1.46 Å (111° apart)"}, "lowest_mixture_of_other_formulas": [{"formula": "CH4", "space_group": "I-43m", "share_of_atoms": 0.405, "formation_energy_eV_per_atom": -0.258, "structure_is_from": "the Materials Project"}, {"formula": "H2O", "space_group": "R-3", "share_of_atoms": 0.324, "formation_energy_eV_per_atom": -1.067, "structure_is_from": "the Materials Project"}, {"formula": "C", "share_of_atoms": 0.27}], "energy_above_that_mixture_meV_per_atom": 120}, "measured": ["Measured at 93 K: a = 9.981 Å, b = 8.448 Å, c = 15.970 Å and β = 103.21° (Ishihara et al., The Journal of organic chemistry, 2014; COD 4029605). The relaxed volume is 5.5% smaller. In the measured cell, the relaxed fractional coordinates put every atom but H within 0.10 Å of its measured place, and every H within 0.25 Å. A measured place of H is often rough, above all where it was found with X-rays, which hardly see H and put it too near the atom that it is bonded to."], "notes_on_the_results": {"notes": ["Its volume ends 5% smaller than in the measured structure from which it began. The calculation leaves out thermal and zero-point expansion.", "The strongest bonds, judged by their lengths, form separate C₁₃H₂₀O₄ groups, and the shortest contact between those is H–H at 1.94 Å. Between atoms other than H it is C–O at 2.88 Å.", "No moments survive from a start with parallel spins.", "The band gap is indirect, from the zone-boundary point k = (1, 0, 0) to the zone-boundary point k = (0.5, 0.5, −0.5). The least direct gap lies at the zone-boundary point k = (0.5, 0.5, 0). Here k is in the reciprocal axes of the conventional cell."]}, "run_times": {"relaxation_and_ground_state": ["The learned potential PET-MAD, first guess at the structure, which DFT may not use (74 atoms): 61 s on 4 vCPUs (AMD EPYC).", "r²SCAN+rVV10 single point (74 atoms, 16 k-points, spin-polarised): 17 s on 16 vCPUs (AMD EPYC).", "r²SCAN+rVV10 relaxation, 2 runs (74 atoms): 34 s (72 k-points, 2 steps) and 38 s (16 k-points, 12 steps) on 16 vCPUs (AMD EPYC).", "r²SCAN+rVV10 single point with band energies, 3 runs (74 atoms, 16 k-points): from 26 s (bands at 51 k-points) to 40 s (bands at 59 k-points) on 16 vCPUs (AMD EPYC), summing to 93 s.", "Together these used 53 vCPU-minutes."]}}